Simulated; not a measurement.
{"material": "amorphous Si₅₈H₄₂ at 1.839 g/cm³", "nominal_atomic_percent": {"H": 42.0, "Si": 58.0}, "how_its_cells_were_made": "Learned potentials (NEPs) cooled 6 melts of about 143 atoms (starting temperature 2100 to 2500 K) at 4.6 to 22 K/ps, at the stated density. Of several coolings of each, the amorphous one of lowest energy was annealed by the learned potential PET-MAD. The amorphous ones were 6 from NEP89. VASP, in r²SCAN+rVV10 without spin, then relaxed each glass's atoms at 0 K. Springs hindered gas molecules from forming while it was hot. The density is an input. So fast a quench leaves far more dangling bonds than a real film has, and the composition may really crystallise or unmix.", "cell": "Number 6 of 6. One cell's values scatter about the glass's.", "atoms_in_the_cell": {"H": 60, "Si": 83}, "structure": {"method": "A learned potential's quench, last relaxed in r²SCAN+rVV10 by our DFT code.", "cubic_cell_side_angstrom": 12.926, "positions_angstrom": {"H": [[4.04, 9.4, 8.8], [12.29, 11.97, 7.93], [0.05, 4.0, 12.03], [8.32, 3.21, 7.97], [2.02, 4.74, 6.06], [9.59, 3.94, 9.38], [5.55, 10.85, 4.51], [0.56, 7.33, 1.47], [8.98, 3.73, 12.66], [4.79, 7.18, 7.0], [12.64, 7.38, 8.65], [10.57, 5.63, 6.34], [11.59, 5.23, 9.09], [6.32, 12.8, 5.79], [12.79, 1.41, 8.08], [7.75, 10.16, 7.62], [9.48, 8.93, 6.81], [0.29, 10.86, 6.0], [11.05, 3.01, 7.99], [7.36, 3.19, 1.38], [4.43, 6.86, 9.92], [3.23, 11.65, 6.72], [7.8, 11.66, 4.62], [0.08, 5.24, 7.39], [3.81, 4.29, 0.22], [3.28, 3.05, 8.97], [1.88, 3.55, 11.92], [7.84, 5.3, 7.11], [6.24, 5.72, 10.98], [8.18, 5.63, 11.55], [5.59, 3.5, 9.59], [12.5, 3.82, 5.22], [7.38, 3.82, 3.21], [5.25, 5.48, 1.44], [8.7, 9.31, 12.15], [4.24, 12.8, 7.86], [1.61, 5.19, 1.11], [0.34, 8.36, 6.32], [12.15, 7.0, 5.16], [0.16, 5.16, 3.33], [4.4, 5.28, 7.14], [4.96, 4.2, 3.08], [1.87, 5.76, 10.71], [1.73, 1.89, 6.77], [2.1, 1.39, 9.57], [7.95, 1.0, 4.35], [5.39, 2.26, 0.48], [1.83, 6.75, 2.91], [2.05, 8.59, 7.96], [11.26, 7.35, 10.61], [11.95, 9.6, 7.61], [8.96, 6.49, 8.05], [9.99, 8.49, 8.87], [0.09, 8.54, 3.69], [8.09, 2.71, 10.46], [2.28, 5.27, 8.41], [3.84, 2.23, 11.86], [5.56, 11.08, 8.01], [1.53, 11.23, 7.99], [7.86, 5.35, 1.18]], "Si": [[9.39, 10.65, 1.88], [8.37, 1.25, 10.52], [3.28, 12.38, 5.42], [10.25, 3.35, 0.42], [7.74, 2.11, 7.15], [8.5, 6.52, 1.86], [12.51, 10.49, 12.55], [5.48, 10.12, 0.66], [5.62, 7.06, 10.8], [11.31, 1.55, 7.93], [11.88, 12.67, 0.1], [2.64, 10.66, 3.97], [5.09, 0.33, 8.99], [5.23, 0.72, 5.19], [2.31, 2.91, 3.84], [8.68, 11.33, 7.83], [9.31, 8.42, 5.42], [1.91, 10.46, 0.01], [8.94, 7.48, 9.16], [4.91, 6.88, 1.82], [10.07, 5.5, 3.27], [1.5, 0.39, 10.48], [4.66, 11.89, 10.78], [12.14, 9.6, 3.11], [1.69, 7.88, 6.69], [6.99, 8.61, 9.68], [12.65, 0.52, 4.55], [5.12, 4.66, 5.99], [10.74, 0.84, 5.8], [5.52, 9.61, 8.14], [6.67, 1.9, 1.15], [12.53, 7.86, 10.05], [0.52, 11.57, 3.29], [2.41, 1.83, 1.73], [8.16, 10.16, 11.05], [1.51, 5.59, 7.18], [4.68, 2.59, 8.83], [9.44, 6.33, 11.14], [3.21, 6.78, 3.43], [6.53, 11.52, 12.06], [3.29, 10.08, 10.22], [3.17, 8.56, 5.0], [7.83, 0.43, 12.66], [7.13, 7.64, 5.15], [1.19, 6.86, 11.45], [10.08, 7.21, 0.31], [12.29, 1.03, 11.17], [3.9, 4.6, 4.05], [10.03, 11.09, 9.78], [5.81, 0.54, 2.87], [10.68, 4.64, 10.11], [6.82, 7.72, 2.87], [7.21, 9.86, 2.12], [9.73, 12.86, 1.07], [0.53, 0.42, 1.65], [9.84, 1.96, 2.28], [11.78, 3.23, 11.61], [12.09, 1.96, 2.78], [8.84, 1.95, 5.07], [3.88, 0.09, 1.53], [6.66, 11.43, 3.68], [10.09, 10.18, 4.09], [5.18, 8.39, 6.21], [5.51, 2.53, 6.65], [10.73, 6.59, 5.2], [7.29, 5.41, 5.74], [2.94, 12.55, 12.21], [1.79, 1.25, 5.42], [7.41, 0.28, 8.58], [0.48, 6.07, 0.67], [10.06, 11.59, 5.95], [10.47, 0.5, 9.86], [1.33, 11.2, 9.46], [11.09, 9.24, 1.01], [12.26, 10.16, 10.25], [2.76, 8.54, 11.88], [3.01, 3.1, 12.75], [3.43, 10.78, 1.79], [8.48, 4.05, 4.19], [4.82, 8.05, 12.75], [11.21, 5.35, 1.2], [12.03, 10.91, 6.91], [0.16, 3.76, 3.85]]}}, "density": {"method": "It's an input.", "g_per_cm3": 1.84}, "pressure": {"method": "The static pressure at that density, in r²SCAN+rVV10 by our DFT code.", "known_error": "It was within 1.5 GPa of VASP's in 19 films. It depends on the quench, and isn't a prediction of a deposited film's stress.", "gpa": 2.0}, "thermal_conductivity": {"method": "Calculated by the harmonic theory of Allen and Feldman, in r²SCAN+rVV10 without spin, by our plane-wave PAW DFT code. That relaxed the cell's atoms again at its volume, to 0.003 eV/Å, and found its force constants by perturbation theory, at 500 eV and the k-point (¼, ¼, ¼). They were interpolated to 4×4×4 wavevectors, with the long-ranged forces of the Born charges. A mode's diffusivity sums its couplings to the others by the heat flux, and we gave that sum's delta function a Gaussian's standard deviation of 1.1 meV, which is four spacings of the lower half of the modes. The modes have Bose–Einstein statistics, and the structure is frozen at every temperature. Anharmonicity, the long free paths of sound waves, any electrons' heat and a film's interfaces are left out.", "known_error": "It failed its check, and can read far too low. For 17 films of silicon nitride, silicon and carbon at room temperature, it gave a median 0.7 of the measured value, and 0.4 to 1.0 for eight in ten. It told them apart no better than one constant does. Hydrogenated silicon came out at a third of the measured value, and a bulk diamond-like carbon at under a tenth. Three carbon films read 0.8 to 1.5 at room temperature, and 0.4 to 0.9 at 100 K.", "at_300_k_w_per_m_k": 0.472, "along_x_y_and_z_at_300_k_w_per_m_k": [0.534, 0.454, 0.428], "by_temperature_w_per_m_k": {"100 K": 0.295, "150 K": 0.371, "200 K": 0.42, "250 K": 0.451, "300 K": 0.472, "400 K": 0.497, "500 K": 0.51, "600 K": 0.518}}, "dielectric_response": {"method": "Perturbation theory in r²SCAN+rVV10 by our DFT code, on a shifted 2×2×2 mesh, with the ions' part from the harmonic modes at Γ. One soft mode can dominate that part in a cell.", "known_error": "These weren't checked against measurements, and defect levels in a quenched cell's gap can inflate them. In 16 cells the electronic constant was a median 7% above that of a method in VASP, and the static one 11%.", "electronic_dielectric_constant": 8.46, "static_dielectric_constant": 10.3, "mean_born_charges_e": {"H": -0.55, "Si": 0.4}}, "run_times": ["r²SCAN+rVV10 relaxation, perturbation theory with a field and Allen–Feldman sums in our DFT code (143 atoms): 2,846 s on 16 vCPUs (AMD EPYC)."]}